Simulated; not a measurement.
{"formula": "KInBrCl", "space_group": "P4mm", "property": "refractive index and optical absorption", "method": {"name": "r²SCAN+rVV10 by independent particles, moved to HSE06's gap, without excitons, local fields, phonons or spin–orbit coupling", "program": "dft", "known_error": "In our tests on 54 crystals with direct gaps over 1.2 eV, it missed the refractive index measured below the gap by 3% on average, while Abbe numbers were about a quarter too high, and absorption near the edge was often only half the measured."}, "notes": ["The onsets share the error of HSE06's gap. In our tests on 31 oxides and halides of Zn, Cd, Ga, In, Ge, Sn or Sb, HSE06's gap was nearly always narrower than the measured one, by 0.55 eV on average.", "The remaining notes are on the crystal's structure and ground state.", "The gap of a halide in r²SCAN+rVV10 is typically 25 to 35% too narrow, by our tests."], "caution": "Some of these results are doubtful; see the notes after them.", "structure": {"cell": {"a": 4.517, "c": 6.487}, "sites": [["K", "1a", 0, 0, 0], ["In", "1b", 0.5, 0.5, 0.5147], ["Br", "1a", 0, 0, 0.4912], ["Cl", "1b", 0.5, 0.5, 0.0761]], "relaxed_in": "r²SCAN+rVV10", "starting_structure": "a calculated one from the Alexandria database"}, "values": {"refractive_index_at_long_wavelengths": 2.08, "electronic_permittivity": 4.32, "refractive_index_at_589_nm": 2.39, "refractive_index_at_589_nm_by_polarisation": {"across c": 2.52, "along c": 2.11}, "birefringence_at_long_wavelengths": 0.161, "birefringence_at_589_nm": 0.411, "abbe_number": null, "onset_of_direct_absorption_at_1_per_μm_eV": 2.08, "onset_above_band_gap_eV": 0.02, "onset_of_direct_absorption_at_10_per_μm_eV": 2.85, "direct_absorption_at_589_nm_per_μm": 1.6, "efficiency_of_an_ideal_solar_cell_0.5_μm_thick_by_direct_absorption_percent": 20.5}, "ground_state": {"method": "r²SCAN+rVV10", "program": "dft", "energy_above_hull_meV_per_atom": 56, "magnetic_order": "none"}, "notes_on_the_results": {"notes": ["Every transition is moved up by 0.36 eV, which makes the least direct gap 2.05 eV, as in HSE06. That is also its band gap.", "The transition across r²SCAN+rVV10's least direct gap, at R, is allowed: its Kane energy 2|p|²/m is 2.23 eV, as a mean over polarisations (3.3 across c and 0.00 along c).", "Some polarisation reaches 1 per μm at 2.07 eV, and at 2.83 eV all of them do, a spread of 0.76 eV. By axis, it is first reached at 2.07 eV across c and 2.83 eV along c.", "Up to 9 eV, the mean ε₂, smoothed by 0.1 eV, has peaks of 5.0 at 4.4 eV, 3.7 at 6.2 eV and 2.7 at 8.0 eV.", "Light of 589 nm lies above the direct gap, so the index there is the real part of a complex one, which we haven't tested and which can change fast with the wavelength. The mean index rises by 0.1457 from 656 to 486 nm, for an Abbe number of 9.5, which doesn't count, since the crystal absorbs at or near those wavelengths.", "Sunlight (AM1.5G) offers 13.4 mA/cm² above the band gap of 2.05 eV, of which a film 500 nm thick on a mirror, with no reflection at its front, absorbs 12.7. With only the radiative loss of a perfect absorber with that gap, a film's efficiency would be 20.5%."]}, "run_times": {"this_property": ["HSE06 single point with band energies (4 atoms, 64 k-points, bands at 1 k-point): 4 s on 16 vCPUs (AMD EPYC).", "r²SCAN+rVV10 single point with independent-particle optics (4 atoms, 108 k-points, 42 bands, k·p interpolation between the k-points): 45 s on 4 vCPUs (Intel Xeon).", "r²SCAN+rVV10 single point with independent-particle optics (4 atoms, 108 k-points, 1 k-point for the optics, 9 empty bands): 24 s on 4 vCPUs (Intel Xeon).", "Together these used 5.7 vCPU-minutes."]}}